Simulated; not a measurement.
{"formula": "Sb2S3", "space_group": "Pnma", "property": "quasiparticle band gap", "method": {"name": "G₀W₀ from r²SCAN, without phonons or spin–orbit coupling, but for the values that name the coupling", "program": "our DFT code", "known_error": "In our tests on 16 semiconductors with heavy atoms, none an oxide, G₀W₀ from r²SCAN missed the measured band gap by 0.2 eV on average without spin–orbit coupling, and by 0.13 with it."}, "notes": ["For the gap with spin–orbit coupling, each band edge is moved as the coupling moves it in r²SCAN.", "Our DFT code gives the quasiparticle levels, and our own scripts extrapolate them in plane waves and k-points and interpolate them onto a denser mesh of k-points.", "Coordinates of k are in the reciprocal axes of the conventional cell."], "caution": "The crystal's structure or ground state is in some doubt; see the notes after the results.", "values": {"band_gap_eV": 1.92, "gap_type": "indirect", "valence_top_at": "Γ", "conduction_bottom_at": "zone-boundary point k = (0, 0, 0.5)", "least_direct_gap_eV": 2.05, "least_direct_gap_at": "Γ", "numerical_error_eV": 0.07, "quasiparticle_weight_at_valence_top": 0.76, "quasiparticle_weight_at_conduction_bottom": 0.78, "gap_between_the_same_states_in_r²SCAN_eV": 1.5, "gap_between_the_same_states_with_bare_exchange_eV": 6.1, "band_gap_with_spin_orbit_eV": 1.86, "conduction_bottom_with_spin_orbit_at": "near k = (0, 0, 0.33)", "least_direct_gap_with_spin_orbit_eV": 1.93}, "measured": ["The measured band gap is 1.7 eV, at an unstated temperature, from the onset of absorption, on a thin single-crystal flake, taken here to be of the form with space group Pnma (Yang et al., Nature Communications, 2019).", "A measured gap includes the effects of vibrations and of spin–orbit coupling, which usually narrow it, and an optical one is lower again by the exciton's binding. Where the gap is indirect, a value that isn't said to be direct or indirect may be the lowest direct gap.", "Measured: band gap 1.7 eV (orthorhombic, 300 K).", "Measured: band gap 1.7 eV (orthorhombic stibnite, single crystal, optical absorption).", "Measured: band gap 1.72 eV (stibnite).", "Measured: smallest direct gap 1.72 eV (single crystal, direct, optical absorption).", "Measured: smallest direct gap 1.72 eV (single crystal, optical absorption)."], "structure": {"cell": {"a": 11.479, "b": 3.842, "c": 11.215}, "sites": [["Sb", "4c", 0.0289, 0.25, 0.1732], ["Sb", "4c", 0.3526, 0.25, 0.965], ["S", "4c", 0.0496, 0.25, 0.6223], ["S", "4c", 0.2045, 0.25, 0.3091], ["S", "4c", 0.376, 0.25, 0.5608]], "relaxed_in": "r²SCAN+rVV10", "starting_structure": "a calculated one from the Materials Project"}, "ground_state": {"method": "r²SCAN+rVV10", "program": "our DFT code", "energy_above_hull_meV_per_atom": 0, "band_gap_eV": 1.47, "band_gap_with_spin_orbit_eV": 1.42, "magnetic_order": "none"}, "notes_on_the_results": {"notes": ["G₀W₀ starts from r²SCAN without rVV10, whose gap on this structure is 1.50 eV.", "At their nearest, the two edges' k-points lie 0.28 Å⁻¹ apart.", "On 12 k-points, with the screening and the empty bands cut off at 100 eV, G₀W₀'s gap is an unconverged 1.76 eV. Extrapolating the mesh, from 4 and 12 points, changes that by +0.01 eV. Extrapolating the basis, by runs with harder PAW files and cutoffs of up to 260 eV on a coarser mesh, and by a remainder that is fitted to higher cutoffs in small cells, changes it by +0.15 eV. An edge lies between the mesh's points, where the correction is interpolated. The numerical error is about ±0.07 eV, mostly from the basis.", "The remaining notes are on the crystal's structure and ground state.", "The crystal's relaxation began in space group Pmn2_1 with 20 atoms in the primitive cell, and ended within 0.03 Å of the higher symmetry of space group Pnma.", "Only estimates put some other structures of this formula higher, so one may still be lower. They rest partly on a stored DFT result in ABINIT's r²SCAN, shifted by a fit to the scale of our DFT code's r²SCAN+rVV10, and partly on a structure that a learned potential relaxed, and DFT didn't."]}, "run_times": {"this_property": ["Our DFT code, G₀W₀@r²SCAN quasiparticle energies with their ground state, 3 runs (20 atoms): from 27 s (2 k-points, 1,219 bands, 100 eV screening cutoff) to 48 s (2 k-points, 1,328 bands, 105 eV screening cutoff) on 4 vCPUs (AMD EPYC), summing to 2.0 min.", "Our DFT code, G₀W₀@r²SCAN quasiparticle energies with their ground state, 2 runs (20 atoms): 39 s (2 k-points, 2,500 bands, 165 eV screening cutoff) and 52 s (12 k-points, 1,219 bands, 100 eV screening cutoff) on 16 vCPUs (AMD EPYC).", "Our DFT code, G₀W₀@r²SCAN quasiparticle energies with their ground state (20 atoms, 2 k-points, 4,828 bands, 260 eV screening cutoff): 2.8 min on 60 vCPUs (Intel Xeon).", "Our DFT code, r²SCAN+rVV10 single point with band energies, 2 runs (20 atoms, 20 k-points): 10 s (bands at 1 k-point) and 12 s (bands at 4 k-points) on 4 vCPUs (AMD EPYC).", "Our DFT code, r²SCAN single point, 2 runs (20 atoms): 13 s (20 k-points) and 20 s (90 k-points) on 4 vCPUs (AMD EPYC).", "Our DFT code, r²SCAN single point with band energies (20 atoms, 20 k-points, bands at 59 k-points): 11 s on 16 vCPUs (AMD EPYC).", "Our DFT code, r²SCAN single point with band energies, 5 runs (20 atoms, 20 k-points): from 9 s (bands at 1 k-point) to 18 s (bands at 16 k-points) on 4 vCPUs (AMD EPYC), summing to 71 s.", "Our DFT code, r²SCAN+SOC single point with band energies (20 atoms, 20 k-points, with a search for the band edges over many further k-points): 39 s on 16 vCPUs (AMD EPYC).", "Together these used 3.7 vCPU-hours."]}}